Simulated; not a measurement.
{"material": "amorphous Si₉₂Zr₈ oxide", "family": "silicate glasses and oxynitrides", "design": {"base": "Si", "second": "Zr", "second_percent": 8, "third": null, "third_percent": 0, "fourth": null, "fourth_percent": 0, "nitrogen": 0}, "nominal_atomic_percent": {"O": 66.67, "Si": 30.67, "Zr": 2.67}, "method": "One cell of this glass, which learned potentials quenched from the melt and DFT then relaxed. One cell's values scatter about the glass's. Springs kept the hot anions from pairing. So fast a quench leaves more disorder than a real glass has, and the composition may really crystallise or unmix. VASP then calculated the cells in r²SCAN+rVV10 at one k-point, without spin. A cell counts as relaxed if no force is over 0.15 eV/Å. A learned potential proposes how the ions follow a strain or a field, and directions in which it slides are pinned. That can leave one cell's modulus a fifth too high. The moduli are Voigt's averages, an upper bound. Neighbours are counted within 1.32 times the cation's usual distance to its three nearest anions, and their means are over the cations. The mean bond length averages each kind of bond's median. The formation energy is from the elements' crystals and molecules, whose runs had their own cutoff and k-meshes, with no correction. The electrons' responses are plain r²SCAN's. The spectrum is of independent electrons on a finer mesh, with the empty bands raised by HSE06's shift. Tauc's line is fitted where α is 30,000 to 100,000 per cm, and no gap is given where it ends well below the cells' lowest transitions. The index is at 633 nm, from ε∞ in a finite field, with that spectrum's dispersion.", "check_against_measurements": {"summary": "Against measurements on dense films and bulk glasses of oxides and oxynitrides, this method's mean error, and its root-mean-square error in a change, were: density 1% low and 5% (45 cases); Young's modulus 18% low and 21% (29 cases); index 1% high and 3% (34 cases); dielectric constant κ 3% low and 37% (76 cases); Tauc gap 13% low and 23% (31 cases, and 1 with no value). Over amorphous materials of all sorts, they were 1% high and 2% for 50 bond lengths, and 1% high and 13% for 53 coordination numbers. No formation energy or thermal conductivity was compared.", "properties": {"density": {"bar": "met", "least_change_taken_as_resolved": "12%"}, "Young's modulus": {"bar": "missed, with an error in a change of 21% (23% among films), against a bar of 11% and 64% for predicting no change", "least_change_taken_as_resolved": "26%"}, "refractive index": {"bar": "missed, with an error in a change of 4.1% among films, against a bar of 3.5% and 19% for predicting no change", "least_change_taken_as_resolved": "7%"}, "dielectric constant κ": {"bar": "missed, with an error in a change of 37% (45% among films), against a bar of 15% and 90% for predicting no change", "least_change_taken_as_resolved": "57%"}, "Tauc gap": {"bar": "missed, with an error in a change of 23%, against a bar of 9% and 39% for predicting no change", "least_change_taken_as_resolved": "26%"}, "mean bond length": {"bar": "missed, with an error in a change of 2.7% among films, against a bar of 2% and 22% for predicting no change", "least_change_taken_as_resolved": "4%"}, "mean coordination number": {"bar": "missed, with an error in a change of 13% (15% among films), against a bar of 10% and 69% for predicting no change", "least_change_taken_as_resolved": "17%"}}}, "atoms_in_the_cell": {"O": 68, "Si": 31, "Zr": 3}, "density_g_per_cm3": 2.551, "youngs_modulus_gpa": 63.923, "mean_coordination": 4.059, "mean_bond_length_angstrom": 1.658, "formation_energy_ev_per_atom": -2.994, "static_dielectric_constant": 4.655, "refractive_index": 1.536, "tauc_gap_ev": 5.457, "bulk_modulus_gpa": 40.8, "shear_modulus_gpa": 25.799, "electronic_dielectric_constant": 2.329, "hse06_gap_between_levels_at_gamma_ev": 5.848, "failures": [], "structure_from_the_learned_potential": {"cubic_cell_side_angstrom": 11.422, "positions_angstrom": {"O": [[7.095, 1.14, 6.144], [4.856, 4.768, 0.8], [2.82, 1.057, 5.811], [8.326, 6.467, 4.948], [2.711, 1.848, 10.445], [11.116, 5.119, 11.286], [3.722, 9.387, 11.176], [7.985, 11.418, 11.269], [10.718, 8.897, 3.326], [1.466, 9.347, 1.182], [7.369, 6.923, 7.288], [6.063, 8.816, 0.724], [5.016, 11.065, 6.155], [10.209, 0.413, 1.54], [2.247, 5.1, 7.025], [1.326, 4.683, 9.413], [7.615, 4.056, 8.962], [4.019, 3.51, 5.653], [8.393, 6.447, 10.057], [1.419, 2.315, 1.316], [6.025, 5.979, 9.573], [3.772, 6.579, 10.577], [2.238, 2.668, 8.016], [8.754, 4.697, 6.747], [0.999, 0.529, 8.661], [10.286, 0.372, 10.317], [8.289, 9.175, 4.75], [6.297, 4.949, 5.677], [0.53, 7.996, 10.554], [3.901, 4.475, 8.99], [2.312, 2.683, 3.789], [4.895, 1.538, 4.357], [4.895, 4.338, 3.378], [6.051, 8.851, 9.558], [3.598, 0.482, 8.29], [10.256, 8.762, 0.817], [5.504, 11.117, 10.703], [0.454, 11.212, 3.482], [6.708, 11.147, 4.012], [6.508, 2.121, 10.821], [8.449, 10.017, 2.343], [2.25, 5.076, 0.649], [4.012, 2.448, 1.439], [4.089, 6.812, 7.882], [7.479, 4.512, 0.075], [10.233, 4.047, 8.958], [9.164, 11.16, 7.389], [9.539, 8.797, 9.225], [3.839, 9.776, 2.379], [7.102, 0.592, 8.758], [8.899, 2.311, 0.465], [0.569, 6.905, 1.554], [6.568, 2.979, 1.867], [2.733, 9.987, 6.733], [0.554, 4.446, 2.462], [0.205, 9.69, 5.757], [3.815, 6.912, 1.786], [0.363, 9.171, 8.313], [2.766, 0.168, 0.935], [6.267, 7.756, 3.829], [3.973, 6.089, 5.285], [1.905, 9.06, 4.269], [10.927, 6.501, 8.823], [1.99, 7.542, 6.403], [8.638, 7.502, 2.649], [8.931, 2.23, 7.651], [9.35, 0.271, 4.075], [11.104, 2.208, 3.336]], "Si": [[8.922, 3.77, 8.057], [8.2, 10.555, 3.862], [10.592, 0.702, 3.086], [2.359, 1.34, 8.932], [2.937, 10.018, 1.055], [5.059, 3.601, 1.921], [4.845, 4.737, 4.967], [3.099, 6.409, 6.627], [4.443, 5.982, 9.235], [0.386, 8.262, 0.696], [8.038, 0.895, 7.457], [0.42, 9.731, 4.102], [0.726, 5.353, 1.121], [11.226, 5.116, 9.65], [3.658, 5.847, 0.6], [7.857, 7.719, 4.078], [7.406, 2.95, 0.471], [1.034, 2.918, 2.772], [2.775, 1.731, 0.645], [3.455, 2.204, 4.861], [1.731, 9.045, 5.93], [9.397, 0.756, 0.18], [3.544, 11.363, 6.765], [11.044, 8.065, 9.209], [7.635, 5.736, 6.199], [5.331, 9.51, 10.86], [6.778, 0.597, 10.346], [9.513, 8.788, 2.23], [2.424, 4.203, 8.351], [7.374, 5.2, 10.066], [5.925, 0.553, 5.165]], "Zr": [[5.081, 8.285, 2.336], [7.69, 7.904, 8.954], [10.759, 10.899, 8.591]]}}, "structure_relaxed_by_dft": {"cubic_cell_side_angstrom": 11.327, "positions_angstrom": {"O": [[6.943, 1.121, 6.018], [4.901, 4.77, 0.781], [2.76, 1.012, 5.78], [8.335, 6.445, 4.95], [2.687, 1.752, 10.375], [11.033, 5.035, 11.202], [3.67, 9.325, 11.187], [7.921, 11.319, 11.083], [10.563, 8.902, 3.33], [1.38, 9.375, 1.188], [7.36, 6.885, 7.282], [5.995, 8.779, 0.831], [4.92, 10.861, 6.008], [10.185, 0.36, 1.406], [2.27, 4.964, 6.963], [1.406, 4.585, 9.385], [7.617, 4.138, 8.91], [4.029, 3.443, 5.619], [8.366, 6.557, 10.004], [1.402, 2.353, 1.298], [5.999, 5.992, 9.551], [3.706, 6.519, 10.469], [2.214, 2.567, 7.964], [8.756, 4.66, 6.693], [1.045, 0.363, 8.543], [10.188, 0.299, 10.037], [8.18, 9.134, 4.663], [6.271, 4.927, 5.683], [0.62, 8.088, 10.365], [3.958, 4.382, 8.916], [2.228, 2.695, 3.798], [4.768, 1.489, 4.24], [4.932, 4.312, 3.359], [6.038, 8.843, 9.561], [3.653, 0.441, 8.22], [10.152, 8.652, 0.757], [5.41, 11.088, 10.711], [0.431, 11.16, 3.485], [6.569, 11.03, 3.86], [6.494, 2.178, 10.675], [8.333, 9.927, 2.221], [2.269, 4.969, 0.665], [4.01, 2.481, 1.422], [4.069, 6.73, 7.798], [7.544, 4.544, 0.105], [10.223, 3.902, 8.875], [8.949, 11.018, 7.275], [9.668, 8.776, 8.976], [3.698, 9.656, 2.527], [6.891, 0.566, 8.631], [8.908, 2.284, 0.342], [0.637, 6.887, 1.444], [6.596, 2.948, 1.829], [2.63, 9.863, 6.796], [0.538, 4.479, 2.485], [11.304, 9.873, 5.87], [3.748, 6.86, 1.781], [0.549, 8.881, 7.928], [2.796, 0.214, 1.086], [6.198, 7.598, 3.874], [3.922, 6.03, 5.222], [1.656, 8.928, 4.552], [10.908, 6.363, 8.753], [1.862, 7.387, 6.453], [8.551, 7.421, 2.606], [8.761, 2.186, 7.597], [9.198, 0.316, 3.923], [10.933, 2.226, 3.23]], "Si": [[8.877, 3.723, 7.999], [8.076, 10.481, 3.726], [10.485, 0.701, 2.972], [2.372, 1.231, 8.862], [2.882, 9.966, 1.16], [5.094, 3.592, 1.899], [4.832, 4.696, 4.946], [3.037, 6.331, 6.566], [4.433, 5.921, 9.154], [0.398, 8.25, 0.622], [7.846, 0.876, 7.353], [0.306, 9.727, 4.224], [0.75, 5.314, 1.113], [11.2, 4.974, 9.581], [3.649, 5.792, 0.593], [7.796, 7.643, 4.046], [7.432, 2.961, 0.428], [0.984, 2.937, 2.755], [2.769, 1.743, 0.671], [3.378, 2.169, 4.832], [1.41, 8.944, 6.274], [9.366, 0.714, 0.042], [3.487, 11.19, 6.704], [11.112, 7.929, 8.999], [7.623, 5.699, 6.179], [5.277, 9.474, 10.865], [6.673, 0.628, 10.237], [9.422, 8.713, 2.181], [2.476, 4.091, 8.292], [7.375, 5.273, 10.024], [5.791, 0.499, 5.035]], "Zr": [[4.991, 8.209, 2.423], [7.687, 7.983, 8.862], [10.656, 10.725, 8.289]]}}, "run_times": ["melt and quench on the learned potential PET-MAD-S 1.6 (with VASP's single points, to correct its pressure), 4 runs (99 to 102 atoms): 6,710 to 9,111 s each on 4 vCPUs (AMD EPYC).", "r²SCAN+rVV10 relaxation in VASP, 6 runs (99 to 102 atoms): 283 to 610 s each on 16 vCPUs (AMD EPYC, Intel Xeon).", "r²SCAN response to a field in VASP, 4 runs (99 to 102 atoms): 1,082 to 1,801 s each on 16 vCPUs (AMD EPYC, Intel Xeon).", "r²SCAN response to a field in VASP (again, by damped steps, as the Born charges had missed their sum rule), 2 runs (99 to 102 atoms): 1,993 to 2,353 s each on 16 vCPUs (AMD EPYC).", "r²SCAN+rVV10 force constants in VASP, 4 runs (99 to 102 atoms): 412 to 802 s each on 16 vCPUs (AMD EPYC, Intel Xeon).", "r²SCAN+rVV10 elastic constants in VASP, 6 runs (99 to 102 atoms): 747 to 1,479 s each on 16 vCPUs (AMD EPYC, Intel Xeon).", "HSE06 levels in VASP, 4 runs (99 to 102 atoms): 142 to 215 s each on 16 vCPUs (AMD EPYC, Intel Xeon).", "r²SCAN optical spectrum in VASP, 4 runs (99 to 102 atoms): 450 to 671 s each on 16 vCPUs (AMD EPYC, Intel Xeon).", "melt and quench on the learned potential PET-MAD-S 1.6, 2 runs (99 atoms): 4,479 to 6,339 s each on 4 vCPUs (AMD EPYC)."]}